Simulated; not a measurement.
{"material": "amorphous Ge₂₉Si₂₁Te₄₂Se₈", "nominal_atomic_percent": {"Ge": 29.0, "Se": 8.0, "Si": 21.0, "Te": 42.0}, "how_its_cells_were_made": "A learned potential (a NEP) cooled 6 melts of about 100 atoms (starting temperature 1200 K) at 0.7 K/ps, under 0.3 GPa, and another, PET-MAD, annealed them. VASP, in r²SCAN+rVV10 without spin, then relaxed each glass's atoms and volume at 0 K. The melts were cooled under a load, which was chosen to bring six trial glasses near their measured densities. So fast a quench leaves more disorder than a real glass has, and the composition may really crystallise or unmix.", "cells": 6, "density": {"method": "The volume that VASP's r²SCAN+rVV10 gave after the learned potential's quench.", "known_error": "It was about 4% under the measured density in 32 chalcogenide glasses and films.", "g_per_cm3": 4.65}, "thermal_conductivity": {"method": "Calculated by the harmonic theory of Allen and Feldman, in r²SCAN+rVV10 without spin, by our plane-wave PAW DFT code. That relaxed each cell's atoms again at its volume, to 0.003 eV/Å, and found its force constants by perturbation theory, at 300 eV and Γ. They were interpolated to 4×4×4 wavevectors, with the long-ranged forces of the Born charges. Those forces are left out in cells 1, 2 and 4, where the filled and empty levels at that k-point, which may be a defect's, lie within 0.5 eV, and the levels there are smeared by 0.05 eV. A mode's diffusivity sums its couplings to the others by the heat flux, and we gave that sum's delta function a Gaussian's standard deviation of 0.39 to 0.41 meV, which is four spacings of the lower half of the modes. The modes have Bose–Einstein statistics, and the structure is frozen at every temperature. Anharmonicity, the long free paths of sound waves, any electrons' heat and a film's interfaces are left out.", "known_error": "It usually reads low, and it failed its check on changes. For about 35 chalcogenide glasses and films at room temperature, it gave a median of about 0.75 of the measured value, and 0.6 to 1.15 for eight in ten. Most bulk selenides read about 0.7, as did Ge₂Sb₂Te₅, the best-measured film, while one laboratory's films and two Te-rich glasses mostly read high. It followed the changes among bulk Ge–Ga–Se glasses, but among like tellurides it did worse than assuming none. Other temperatures are unchecked, and many such glasses soften or crystallise below 600 K.", "numerical_tests": "In tests on about ten chalcogenide cells, another k-point moved the value at 300 K by up to 4%, and the recommended 500 eV by about 1% at most. Leaving out the Born charges' forces lowered it by 2 to 6%. VASP's force constants, with our own sum, gave 7% more in one cell. Twice the atoms moved GeSe₂'s by −1 ± 3%.", "at_300_k_w_per_m_k": 0.141, "its_standard_error_over_the_cells": 0.002, "by_cell_at_300_k_w_per_m_k": {"1": 0.135, "2": 0.148, "3": 0.143, "4": 0.133, "5": 0.144, "6": 0.141}, "thermal_diffusivity_at_300_k_mm2_per_s": 0.113, "by_temperature_w_per_m_k": {"100 K": 0.129, "150 K": 0.136, "200 K": 0.139, "250 K": 0.14, "300 K": 0.141, "400 K": 0.142, "500 K": 0.142, "600 K": 0.142}}, "minimum_thermal_conductivity": {"method": "Cahill and Pohl's formula, for comparison, with the speeds of sound from Voigt's averages of VASP's r²SCAN+rVV10 elastic constants. For those a learned potential proposed how the ions follow a strain.", "known_error": "It reads high. For about 35 chalcogenides, the value at 300 K was a median 1.3 times the measured one, and 1.1 to 2.1 for eight in ten. Such cells' Young's moduli average about 14% under the measured ones, so the speeds are probably a little low.", "longitudinal_and_transverse_speeds_km_per_s": [2.69, 1.54], "at_300_k_w_per_m_k": 0.32, "at_high_temperature_w_per_m_k": 0.32}, "thermodynamics": {"method": "Our harmonic sums over the same r²SCAN+rVV10 modes of our DFT code, at constant volume.", "known_error": "They weren't checked against measurements. They leave out anharmonicity, expansion, the glass transition and the configurational entropy.", "heat_capacity_j_per_g_k": {"100 K": 0.192, "150 K": 0.228, "200 K": 0.248, "250 K": 0.26, "300 K": 0.267, "400 K": 0.275, "500 K": 0.279, "600 K": 0.282}, "vibrational_entropy_at_300_k_j_per_k_and_mole_of_atoms": 39.8, "zero_point_energy_mev_per_atom": 29.9}, "vibrations": {"method": "Our sums over the same harmonic r²SCAN+rVV10 modes and Allen–Feldman diffusivities of our DFT code, with the cells pooled. A participation ratio is 1 where all atoms share a mode's energy equally.", "known_error": "They weren't checked against measurements. In four cells of various glasses, VASP's wavenumbers agreed within about 5 cm⁻¹ (root mean square). So small a cell describes the lowest band poorly, and overstates a localised mode's participation ratio.", "columns": ["per cent of the modes", "their mean diffusivity in mm²/s", "per cent of the conductivity at 300 K", "their mean participation ratio at Γ", "per cent of the infrared intensity at Γ, by the Born charges of cells 3, 5 and 6"], "by_wavenumber_per_cm": {"0 to 50": [15.4, 0.306, 44.6, 0.33, 2.9], "50 to 100": [28.0, 0.156, 40.9, 0.39, 9.0], "100 to 150": [13.9, 0.063, 8.1, 0.25, 14.4], "150 to 200": [13.2, 0.031, 3.6, 0.15, 16.1], "200 to 250": [9.1, 0.019, 1.5, 0.1, 10.2], "250 to 300": [3.2, 0.009, 0.2, 0.07, 4.8], "300 to 350": [5.4, 0.01, 0.4, 0.04, 17.9], "350 to 400": [6.6, 0.012, 0.6, 0.05, 16.7], "400 to 450": [2.9, 0.003, 0.1, 0.04, 5.5], "450 to 500": [1.8, 0.004, 0.0, 0.04, 2.4], "500 to 550": [0.6, 0.0, 0.0, 0.03, 0.2]}}, "dielectric_response": {"method": "Perturbation theory in r²SCAN+rVV10 by our DFT code, on one shifted k-point, with the ions' part from the harmonic modes at Γ. One soft mode can dominate that part in a cell, so these are medians over cells 3, 5 and 6.", "known_error": "These weren't checked against measurements, and defect levels in a quenched cell's gap can inflate them. In 99 chalcogenide cells the electronic constant was a median 6% above that of a method in VASP, and the static one 9%. In cells 3, 5 and 6, the program warned that the k-points may be too few for this response.", "electronic_dielectric_constant": 12.7, "static_dielectric_constant": 18.5, "mean_born_charges_e": {"Ge": 1.47, "Se": -1.74, "Si": 1.28, "Te": -1.3}}, "run_times": ["r²SCAN+rVV10 relaxation, perturbation theory and Allen–Feldman sums in our DFT code, 3 runs (100 atoms): 837 to 983 s each on 16 vCPUs (AMD EPYC).", "r²SCAN+rVV10 relaxation, perturbation theory with a field and Allen–Feldman sums in our DFT code, 3 runs (100 atoms): 873 to 1,268 s each on 16 vCPUs (AMD EPYC, Intel Xeon)."]}